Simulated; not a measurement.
{"formula": "Hf2SnB", "space_group": "R-3m", "property": "Mössbauer parameters", "of": {"nucleus": "119Sn"}, "method": {"name": "r²SCAN", "program": "dft", "known_error": "In our tests its isomer shifts missed 27 measured ones by 0.12 mm/s on average, and its splittings were typically a quarter off, and too large for tin(II)."}, "notes": ["The parameters are for atoms at rest. Velocities are for the γ ray of 23.87 keV. The splitting has the sign of eQVzz, for the excited level's tabulated quadrupole moment Q of −132 mb (Stone, IAEA, INDC(NDS)-0833, 2021).", "The isomer shift is against CaSnO₃ or SnO₂, from the density at the nucleus by a straight line that is fitted to the measured shifts of 27 sites. How well it ranks similar crystals hasn't been tested.", "Spin–orbit coupling is left out, which can move the gradients at and beside Hf and Sn. In our tests it moved some heavy elements' by next to nothing, and Bi's in Bi₂Se₃ by over half."], "values": {"sites": {"Sn": {"isomer_shift_mm_per_s": 2.08, "quadrupole_splitting_mm_per_s": 2.76, "Vzz_1e21_V_per_m2": -33.3, "asymmetry": 0, "Vzz_axis": "along c"}}}, "structure": {"cell": {"a": 3.437, "c": 21.928}, "sites": [["Hf", "6c", 0, 0, 0.2237], ["Sn", "3a", 0, 0, 0], ["B", "3b", 0, 0, 0.5]], "relaxed_in": "r²SCAN", "starting_structure": "a calculated one from the Alexandria database"}, "ground_state": {"method": "r²SCAN", "program": "dft", "energy_above_hull_meV_per_atom": 110, "magnetic_order": "none"}, "notes_on_the_results": {"notes": ["By Löwdin's projections, Sn's valence shell holds 1.44 s and 2.86 p electrons, of which the p orbital along the axis of Vzz holds 1.22 electrons, and the two across it 0.82 each on average. These counts move charge from anions to cations, so they compare only between sites with like neighbours, and to about 0.03 electron. In our tests such counts followed large changes of a gradient, but not always those of about 10%. In a few test crystals an s electron was worth about +3.6 mm/s of shift, and a p electron −0.4."]}, "run_times": {"this_property": ["r²SCAN single point with electric field gradients (4 atoms, 15,606 k-points): 23 s on 16 vCPUs (Intel Xeon).", "r²SCAN single point with electric field gradients (4 atoms, 5,776 k-points): 68 s on 4 vCPUs (Intel Xeon).", "r²SCAN single point (4 atoms, 3,200 k-points): 44 s on 4 vCPUs (Intel Xeon).", "Together these used 14 vCPU-minutes."]}}